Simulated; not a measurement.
{"formula": "Ag5SbSe4", "space_group": "Immm", "property": "band gap", "method": {"name": "HSE06, without phonons or spin–orbit coupling, but for the values that name the coupling", "program": "dft", "known_error": "In our tests on 80 compounds of Cu or Ag, HSE06 missed the measured gap by 0.35 eV on average, and was usually too narrow."}, "notes": ["HSE06's band edges were sought on its k-mesh, at points where the ground state's bands lie at or near their edges, and where its own levels pointed to a narrower gap. So a place that symmetry doesn't fix is usually taken from those bands, and is only rough.", "The change that spin–orbit coupling makes to the gap is from HSE06 made self-consistent with it.", "Coordinates of k are in the reciprocal axes of the conventional cell.", "The remaining notes are on the crystal's structure and ground state.", "r²SCAN puts Cu's and Ag's filled d levels too high, so such a compound's gap is typically 0.6 to 1.1 eV too narrow, and can close."], "caution": "The crystal's structure or ground state is in some doubt; see the notes after the results.", "values": {"band_gap_eV": 0.14, "gap_type": "indirect", "valence_top_at": "near k = (0.19, 0.48, 0)", "conduction_bottom_at": "near k = (0, 0.5, 0)", "least_direct_gap_eV": 0.91, "least_direct_gap_at": "near k = (0, 0.43, 0)", "band_gap_with_spin_orbit_eV": 0.12, "least_direct_gap_with_spin_orbit_eV": 0.84}, "structure": {"cell": {"a": 4.167, "b": 7.76, "c": 14.654}, "sites": [["Ag", "2a", 0, 0, 0], ["Ag", "8l", 0, 0.241, 0.3167], ["Sb", "2d", 0.5, 0, 0.5], ["Se", "4h", 0, 0.2662, 0.5], ["Se", "4j", 0.5, 0, 0.3027]], "relaxed_in": "r²SCAN", "starting_structure": "a calculated one from the Alexandria database"}, "ground_state": {"method": "r²SCAN", "program": "dft", "energy_above_hull_meV_per_atom": 82, "band_gap_eV": 0.0, "band_gap_with_spin_orbit_eV": 0.0, "magnetic_order": "none"}, "notes_on_the_results": {"notes": ["At their nearest, the two edges' k-points lie 0.29 Å⁻¹ apart.", "The remaining notes are on the crystal's structure and ground state.", "Another structure of this formula, one built by analogy in space group Cmc2_1, lies 82 meV per atom below the crystal."]}, "run_times": {"this_property": ["HSE06 single point with band energies, 6 runs (10 atoms): from 17 s (45 k-points, bands at 6 k-points) to 47 s (45 k-points, bands at 12 k-points) on 16 vCPUs, summing to 3.2 min.", "HSE06 single point, 2 runs (10 atoms): 14 s (45 k-points) and 20 s (80 k-points) on 16 vCPUs (AMD EPYC).", "HSE06+SOC single point with band energies, 3 runs (10 atoms, 45 k-points): from 2.9 min (bands at 3 k-points) to 3.9 min (bands at 8 k-points) on 32 vCPUs (Intel Xeon), summing to 9.6 min.", "Together these used 6.1 vCPU-hours."]}}